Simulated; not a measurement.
{"property": "adsorption energy", "adsorbate": "Co(MeCp)2", "adsorbate_name": "bis(methylcyclopentadienyl)cobalt", "adsorbate_formula": "C12H14Co", "surface": "bare Cu(111)", "series": ["Adsorption of compounds of Co on bare Cu(111), changing the ligands", "Adsorption of Co(MeCp)2 on the metals, nitrides and oxides that meet in selective deposition, changing the surface"], "definition": "The energy of the slab with one adsorbate, less those of the relaxed clean slab and the free adsorbate, so that a negative one means binding. It has no zero-point, thermal or spin–orbit term.", "method": "Plane-wave PAW DFT, with a dipole correction and Gaussian smearing of 0.2 eV, extrapolated to none. r²SCAN+rVV10 relaxed the slabs at a cutoff of 570 eV with a shifted 2×2 mesh, and their energies are single points with a shifted 4×4 mesh. rev-vdW-DF2 and vdW-DF2 each relaxed the lowest structure and its references again, with no search of its own (so a looser form may be lower in it) and with the slab scaled to its own lattice, at 510 eV (570 for vdW-DF2). The free adsorbate is in a box, at Γ with 0.01 eV of smearing, relaxed from a conformer that the learned potential OrbMol chose. The DFT code's cutoffs are the middle of a smooth edge, and its single points have its search for lower electronic states. Its runs with the adsorbate are spin-polarised, with a free moment.", "slab": "The slab was cut from the bulk crystal, with 4 atomic layers. The lowest 2 are held at the bulk's places. Its cell has 64 Cu, and one adsorbate on one side, which is 1.14 per nm².", "search": "The learned potential PET-MAD with D3 and another learned potential proposed poses from 240 starts and 48 further moves. DFT took a few steps in 14 trials, and went on to relax 4. The search was for the whole molecule, and didn't look for its reactions, whose products may lie much lower. A further search with PET-MAD, from 80 more starts, let the molecule's ligands slip on its metal, and DFT's trials include its best whole poses. Starts were put in contact, so a barrier may lie between the gas and a structure here.", "known_errors": "Against 16 measured energies of NH₃ and small organic molecules on Cu, Ag, Au and Pt, r²SCAN+rVV10 failed our check. It missed them by 0.22 eV on average (31% of their mean), always binding too strongly, and changes between like cases by 0.22 eV (42%). The other methods' errors in the energies were 11% in rev-vdW-DF2, 34% in vdW-DF2 and 55% in RPBE (4 cases). None of those adsorbates had Co. Against the RPA on its own structures, on Cu, Ru, Mo and TiN, r²SCAN+rVV10 bound molecules more strongly by 0.42 eV on average (44%, in 38 cases), and atoms and radicals by 0.45 eV (12%, in 17). rev-vdW-DF2 did so by 21% and 13%. In 70 random cases, two searches that were at least as thorough as this one differed by over 0.05 eV in five (by up to 1.2 eV, or about 50%), and in a sixth only one of them found a minimum with the molecule whole. So a lower structure is missed in a few per cent or more. In 25 cases, 1.3 to 2 times the area moved the energy by 0.02 eV on average (1%), and 0.19 at most. On ten metallic faces two more held layers moved CO's and O's energies by 0.06 eV on average (2%), and by 0.13 at most.", "adsorption_energy_eV": {"r²SCAN+rVV10": -1.29, "rev-vdW-DF2": -1.23, "vdW-DF2": -0.94}, "agreement": "The 3 functionals agree on the sign. They span 0.35 eV, or 27% of r²SCAN+rVV10's value.", "log10_of_the_desorption_rate_per_s": {"about": "Only an estimate, which takes the binding energy for the barrier. Its prefactor of 1e16 per second is assumed, and could be off by two or three powers of ten. Each 0.1 eV of error in the energy is about another, and r²SCAN+rVV10 mostly binds too strongly, so the true rate is probably higher, and may lie outside the range. A reaction may come first.", "150 °C": {"r²SCAN+rVV10": 1, "range_over_the_functionals": [1, 5]}, "300 °C": {"r²SCAN+rVV10": 5, "range_over_the_functionals": [5, 8]}}, "in_r²SCAN+rVV10": {"geometry": {"about": "A bond here is a distance within 0.4 Å of the sum of two covalent radii, or 0.3 Å with H.", "binding": "No atom of it is within bonding distance of the surface, and it has no ordinary hydrogen bond.", "pair_that_comes_nearest_to_a_bond_ang": {"adsorbate H to surface Cu": 2.54}, "height_of_its_lowest_C_over_the_outermost_Cu_ang": 3.28, "its_most_changed_bonds_free_and_adsorbed_ang": {"Co–C": [[2.119, 2.05], [2.117, 2.049], [2.117, 2.056], [2.119, 2.059]], "C–C": [[1.409, 1.424], [1.409, 1.424], [1.442, 1.432], [1.442, 1.432]]}, "largest_move_in_the_slab_but_for_H_ang": {"Cu": 0.02}, "shortest_distance_to_its_periodic_images_ang": 4.24}, "parts_of_the_energy_eV": {"straining_the_slab": 0.0, "straining_the_adsorbate": 0.14, "between_its_periodic_images_without_the_slab": -0.04, "joining_the_two_in_those_shapes": -1.39}, "rVV10's_term_within_the_whole_eV": -0.61, "bader_charges_e": {"net_on_the_adsorbate's_atoms": 0.45}, "dipole_of_the_free_adsorbate_debye": 0.58, "work_function_clean_and_covered_eV": [4.93, 2.38], "d_band_centre_of_the_clean_site_from_the_fermi_level_eV": {"Cu": -2.61}, "moments_muB": {"free_adsorbate": 1.0, "clean_slab": 0.0, "slab_with_the_adsorbate": 0.36, "of_which_on_the_adsorbate_by_hirshfeld": 0.33}, "other_relaxed_structures": [{"binding": "No atom of it is within bonding distance of the surface, and it has no ordinary hydrogen bond.", "energy_from_the_same_zero_eV": -1.26}], "structure": {"about": "In Å, from the slab's nearest atom, with z along the outward normal.", "cell_ang": [[10.07, 0.0, 0.0], [-5.035, 8.721, 0.0], [0.0, 0.0, 27.0]], "adsorbate": ["Co 2.17 -0.01 4.55", "C 0.77 0.84 3.30", "C 1.28 1.82 4.21", "C 1.90 3.11 3.83", "C 1.00 1.35 5.54", "C 0.36 0.08 5.44", "C 0.21 -0.23 4.05", "H 0.86 0.88 2.22", "H 2.58 3.48 4.60", "H 1.12 3.86 3.67", "H 2.45 3.02 2.89", "H 1.28 1.85 6.45", "H 0.06 -0.55 6.26", "H -0.22 -1.13 3.62", "C 3.66 -0.75 3.33", "C 4.19 0.23 4.23", "C 4.93 1.46 3.83", "C 3.94 -0.23 5.56", "C 3.23 -1.46 5.48", "C 3.07 -1.79 4.09", "H 3.67 -0.68 2.25", "H 5.99 1.21 3.67", "H 4.87 2.24 4.59", "H 4.57 1.85 2.88", "H 4.20 0.30 6.47", "H 2.86 -2.04 6.31", "H 2.55 -2.64 3.68"], "nearest_atoms_of_the_slab": ["Cu 0.00 0.00 0.00", "Cu 1.27 2.19 0.00", "Cu 2.52 0.01 0.00", "Cu 3.78 -2.18 0.01", "Cu 5.04 0.01 0.01", "Cu 3.78 2.18 0.02", "Cu 2.52 4.36 0.03", "Cu -1.25 2.19 0.03", "Cu 6.30 2.18 0.03", "Cu 1.26 -2.18 0.02", "Cu 6.30 -2.18 0.03", "Cu 5.04 4.36 0.03", "Cu 0.00 4.36 0.03", "Cu -1.25 -2.18 0.03"]}}, "as_the_other_functionals_relaxed_it": {"rev-vdW-DF2": {"lattice_longer_by_percent": 1.3, "distance_from_its_H_to_Cu_ang": 2.64}, "vdW-DF2": {"lattice_longer_by_percent": 5.4, "distance_from_its_H_to_Cu_ang": 2.75}}, "orbital_levels_from_the_vacuum_eV": {"about": "An empty level within 1.2 eV of the vacuum is left out.", "r²SCAN+rVV10": {"free_adsorbate": {"highest_filled": -2.92, "lowest_empty": -1.99}}}, "runs_below": "They are those on the slab with its adsorbate, and any that ran out of memory. The references' had like inputs, and are left out with their warnings. The first steps were stopped after six on purpose, which the DFT code can call a failure.", "run_times": ["relaxations with a learned potential, and not DFT (91 atoms): 33 s on one shared H100.", "search for poses with the learned potential PET-MAD-S 1.6.0 and D3, 2 runs (91 atoms): 1,159 to 2,239 s each on 16 vCPUs (AMD EPYC).", "r²SCAN+rVV10 first steps from several poses in the DFT code, 4 runs (91 atoms): 1,714 to 3,256 s each on 8 vCPUs (AMD EPYC, Intel Xeon).", "r²SCAN+rVV10 relaxation, 6 runs (91 atoms): 296 to 1,187 s each on 8 vCPUs (AMD EPYC).", "r²SCAN+rVV10 single point, 3 runs (91 atoms): 235 to 422 s each on 32 vCPUs (AMD EPYC, Intel Xeon).", "rev-vdW-DF2 relaxation (91 atoms): 866 s on 8 vCPUs (AMD EPYC).", "rev-vdW-DF2 single point (91 atoms): 178 s on 32 vCPUs (AMD EPYC).", "vdW-DF2 relaxation (91 atoms): 789 s on 8 vCPUs (AMD EPYC).", "vdW-DF2 single point (91 atoms): 198 s on 32 vCPUs (AMD EPYC)."]}